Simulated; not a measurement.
{"formula": "K2NpSe3", "space_group": "C2/m", "property": "magnetic ordering temperature, exchange couplings and magnons", "method": {"name": "r²SCAN linear response, with a classical Monte Carlo", "program": "The DFT code and UppASD 6.0.2", "known_error": "Our tests had too few crystals with such spins to give its error."}, "notes": ["These values belong to the calculated collinear order, which may well not be the real one, and another order would have others.", "The spins are turned slightly, with all the electrons free to relax, and the energy is mapped on E = −Σ J e·e over pairs of unit vectors, so a positive J favours parallel spins.", "The response is on a k-mesh of 63 points, with 132 empty bands and a smearing of 0.05 eV.", "The Curie–Weiss temperature is much rougher than an ordering temperature, and can have the wrong sign where couplings compete.", "With the same couplings, quantum spins S would have mean-field and Curie–Weiss temperatures (S + 1)/S times as large as these classical ones.", "The remaining notes are on the crystal's structure and ground state.", "A partly filled 5f shell has several states in r²SCAN, and a calculation can end in one that is up to 0.1 eV per atom above the lowest, with another gap and another ranking of the magnetic orders.", "The ground state's moments on neptunium are the spins alone, without the orbital moments that spin–orbit coupling brings. The real moments on neptunium, and their order, may be quite different, or they may vanish.", "r²SCAN puts the filled 5f levels of neptunium too high and the empty ones too low, so the real gap may be much wider than r²SCAN's.", "With spin–orbit coupling a gap in r²SCAN+rVV10 is usually too narrow, so it needn't be nearer the real one than the gap without.", "r²SCAN+rVV10 can choose the wrong magnetic order, or give one to a crystal that really has none."], "caution": "Some of these results are doubtful; see the notes after them.", "values": {"neel_temperature_K": null}, "structure": {"cell": {"a": 7.469, "b": 12.922, "c": 7.967, "beta": 108.38}, "sites": [["K", "2a", 0, 0, 0], ["K", "2d", 0, 0.5, 0.5], ["K", "4g", 0, 0.3456, 0], ["Np", "4h", 0, 0.1678, 0.5], ["Se", "4i", 0.2014, 0, 0.7093], ["Se", "8j", 0.2423, 0.1854, 0.2867]], "relaxed_in": "r²SCAN+rVV10", "starting_structure": "a calculated one from the Alexandria database"}, "ground_state": {"method": "r²SCAN+rVV10", "program": "dft", "energy_above_hull_meV_per_atom": 0, "magnetic_order": "antiferromagnetic"}, "notes_on_the_results": {"notes": ["Because of the f moments of Np, none of the figures below is given as a value.", "In this calculation it is an insulator. Its spins are Np 2.98 μB, with what they induce around them. Spin–orbit coupling is left out, and the functional describes the f moments of Np badly, so what follows may be far from the truth.", "The chief couplings in meV, each with the first atom's number of such neighbours and how their spins lie: Np–Np +8.9 (2 at 4.30 Å, opposed), +7.3 (1 at 4.34 Å, opposed), −0.31 (6 at 7.46 Å, parallel), +0.04 (2 at 9.04 Å, parallel).", "All of one atom's couplings add up to: Np −26.8 meV. In such a sum each counts as positive where it favours this order. The model fades them out between 7 and 14 Å, and each sum is of the faded ones, though the chief couplings are given whole. In the model, parallel spins lie 25 meV per spin below this order, with the structure held.", "Cooled in UppASD, the model ends in another collinear order, 25 meV per spin below this order. In that state the Np–Np pairs at 4.30 Å that are opposed in this order have a mean cosine of +1.00, and the Np–Np pairs at 4.34 Å that are opposed in this order have a mean cosine of +1.00.", "In a classical Monte Carlo (UppASD) the cooled state orders at 38 K, against 91 K in mean field. That state isn't the collinear order that was calculated. Couplings from small turns may not hold so far from the calculated order, so they suggest only that turning some spins would lower it. The Curie–Weiss temperature is +91 K for these classical spins.", "The remaining notes are on the crystal's structure and ground state.", "In rougher runs, whose k-points may differ, another magnetic order lies only 0.3 meV per Np below the one that is given, and has a gap in r²SCAN+rVV10 that is about 0.3 eV narrower. Relaxing the crystal in its magnetic order failed or led to another order, so its structure is not its own minimum."]}, "run_times": {"this_property": ["r²SCAN single point (12 atoms, 45 k-points, spin-polarised, light settings): 3.4 min on 4 vCPUs (Intel Xeon).", "r²SCAN single point with exchange couplings (12 atoms, 63 k-points, spin-polarised): 4.2 min on 32 vCPUs (Intel Xeon).", "UppASD, classical Heisenberg Monte Carlo temperature scan with the model's ground state (2 spins and 60 couplings per cell, supercells of some thousands of spins): 23 s on 16 vCPUs (AMD EPYC).", "Together these used 2.6 vCPU-hours."]}}